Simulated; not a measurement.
{"formula": "CsPuVCl6", "space_group": "P312", "property": "Bader charges", "method": {"name": "r²SCAN+U (U = 1 eV on Pu and 1 eV on V), with Bader's analysis of the density", "program": "our DFT code", "known_error": "In our tests on over 100 crystals, our DFT code's and VASP's mean charges of an element differed by 0.01 e in the median, and by about 0.3 e at most, in perchlorates, where our DFT code's match a calculation with all the electrons."}, "notes": ["A Bader charge is not an oxidation state: in a salt it's usually smaller, and in an alloy it also counts how the atoms share the space.", "Our own script averages the atoms' charges, and gives any maximum of the density on a bond between two like atoms of a non-metal or metalloid to those atoms.", "The values leave out spin–orbit coupling.", "The remaining notes are on the crystal's structure and ground state.", "In our tests on five chlorides and bromides, the gap in r²SCAN with a U was up to 1.5 eV too narrow.", "r²SCAN+U can choose the wrong magnetic order, or give one to a crystal that really has none."], "caution": "The crystal's structure or ground state is in some doubt; see the notes after the results.", "values": {"mean_charges_e": {"Cs": 0.91, "Pu": 2.07, "V": 1.46, "Cl": -0.74}, "mean_basin_volumes_Å3": {"Cs": 39.5, "Pu": 20.7, "V": 11.6, "Cl": 33.6}}, "structure": {"cell": {"a": 6.812, "c": 7.841}, "sites": [["Cs", "1a", 0, 0, 0], ["Pu", "1d", "1/3", "2/3", 0.5], ["V", "1f", "2/3", "1/3", 0.5], ["Cl", "6l", 0.3772, 0.0248, 0.3118]], "relaxed_in": "r²SCAN+U (U = 1 eV on Pu and 1 eV on V)", "starting_structure": "a calculated one from the Alexandria database"}, "ground_state": {"method": "r²SCAN+U", "program": "our DFT code", "energy_above_hull_meV_per_atom": 42, "magnetic_order": "antiferromagnetic"}, "notes_on_the_results": {"notes": ["The basins leave out 13% of the cell, where the density is under 0.001 electrons per bohr³.", "The remaining notes are on the crystal's structure and ground state.", "The ground state's moments on plutonium are the spins alone, without the orbital moments that spin–orbit coupling brings. The real moments on plutonium, and their order, may be quite different, or they may vanish.", "An order of the f orbitals strains the crystal by up to 0.2% and shifts atoms by up to 0.02 Å, which is averaged out in the structure that is given."]}, "run_times": {"this_property": ["Our DFT code, r²SCAN+U single point with Bader charges (18 atoms, 72 k-points, spin-polarised): 83 s on 16 vCPUs (Intel Xeon)."]}}